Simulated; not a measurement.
{"material": "amorphous Nb₅₈La₄₂ oxide", "nominal_atomic_percent": {"La": 13.64, "Nb": 18.83, "O": 67.53}, "how_its_cells_were_made": "The learned potential PET-MAD-S 1.6 cooled 6 melts of about 98 atoms (starting temperature 3700 to 4300 K) at 81 to 94 K/ps, with its pressure corrected to DFT's, to 45% of their starting temperature, and then to 300 K in a few ps. VASP, in r²SCAN+rVV10 without spin, then relaxed each glass's atoms and volume at 0 K. Springs kept the hot anions from pairing. So fast a quench leaves more disorder than a real glass has, and the composition may really crystallise or unmix.", "cell": "Number 2 of 6. One cell's values scatter about the glass's.", "atoms_in_the_cell": {"La": 14, "Nb": 18, "O": 66}, "structure": {"method": "A learned potential's quench, last relaxed in r²SCAN+rVV10 by our DFT code.", "cubic_cell_side_angstrom": 11.57, "positions_angstrom": {"La": [[8.32, 3.37, 1.19], [4.11, 3.4, 4.19], [8.56, 5.48, 9.16], [8.43, 1.98, 7.82], [8.06, 11.06, 0.27], [0.12, 4.48, 11.17], [2.69, 10.12, 8.29], [6.96, 9.0, 8.96], [10.8, 10.58, 6.22], [8.65, 7.05, 1.22], [2.7, 9.79, 4.14], [4.27, 9.34, 0.42], [10.8, 2.83, 3.93], [2.68, 3.8, 8.0]], "Nb": [[6.68, 10.96, 6.06], [1.79, 1.26, 5.52], [5.13, 1.01, 1.25], [6.5, 9.2, 2.92], [10.13, 8.58, 9.96], [8.2, 7.79, 5.86], [8.0, 4.16, 5.24], [5.83, 2.9, 10.27], [4.34, 6.95, 9.41], [5.3, 5.87, 1.14], [0.03, 9.32, 2.03], [0.09, 1.74, 8.89], [0.92, 6.96, 8.74], [4.88, 1.28, 7.69], [2.5, 0.83, 10.88], [10.88, 1.18, 0.81], [2.67, 6.76, 5.97], [0.67, 6.3, 3.07]], "O": [[8.12, 9.3, 1.86], [10.6, 3.32, 9.09], [4.59, 8.73, 9.14], [7.03, 7.93, 4.11], [2.21, 7.97, 9.55], [6.11, 6.54, 9.23], [4.83, 3.25, 8.66], [8.51, 6.03, 5.29], [0.97, 0.19, 9.69], [8.32, 11.12, 6.84], [3.36, 5.09, 5.65], [7.05, 5.32, 1.52], [4.24, 1.83, 11.12], [6.77, 10.66, 4.24], [3.49, 0.1, 1.17], [3.69, 2.17, 6.4], [6.32, 1.27, 9.0], [8.61, 7.55, 7.71], [6.69, 1.67, 0.16], [11.46, 8.82, 8.52], [10.17, 1.3, 10.71], [4.99, 10.94, 7.2], [6.28, 10.01, 10.87], [6.25, 3.92, 4.93], [10.95, 3.02, 1.41], [10.47, 0.73, 7.85], [1.53, 5.34, 9.46], [11.47, 5.12, 4.14], [1.25, 1.19, 0.7], [9.22, 1.2, 1.81], [0.98, 6.63, 6.84], [4.1, 6.83, 11.32], [2.98, 10.61, 10.56], [10.85, 7.51, 2.51], [1.61, 10.91, 6.36], [3.35, 8.47, 6.14], [1.19, 5.46, 1.56], [3.41, 0.85, 8.77], [10.85, 10.86, 1.26], [10.82, 6.57, 9.61], [0.25, 9.83, 3.79], [1.63, 2.62, 10.01], [2.01, 7.18, 4.17], [9.47, 5.12, 0.05], [8.02, 4.23, 7.24], [3.44, 6.25, 7.89], [4.31, 5.3, 2.51], [9.11, 2.59, 5.6], [3.02, 0.5, 4.35], [8.79, 4.01, 3.43], [6.03, 7.7, 1.41], [8.49, 7.61, 10.46], [6.71, 9.0, 6.5], [1.66, 2.87, 4.56], [4.58, 9.24, 2.91], [5.24, 2.25, 2.55], [6.1, 11.05, 1.72], [10.76, 8.58, 0.1], [0.0, 0.86, 4.97], [7.58, 3.47, 10.0], [6.38, 1.3, 6.32], [1.79, 9.07, 1.72], [9.57, 8.8, 5.31], [9.08, 10.09, 9.75], [5.3, 4.38, 11.32], [1.14, 2.15, 7.32]]}}, "density": {"method": "The volume that VASP's r²SCAN+rVV10 gave after the learned potential's quench.", "known_error": "It was 4% from the measured density (root mean square) in 45 oxide glasses and dense films.", "g_per_cm3": 5.01}, "thermal_conductivity": {"method": "Calculated by the harmonic theory of Allen and Feldman, in r²SCAN+rVV10 without spin, by our plane-wave PAW DFT code. That relaxed the cell's atoms again at its volume, to 0.003 eV/Å, and found its force constants by perturbation theory, at 500 eV and Γ. They were interpolated to 4×4×4 wavevectors, with the long-ranged forces of the Born charges. A mode's diffusivity sums its couplings to the others by the heat flux, and we gave that sum's delta function a Gaussian's standard deviation of 0.98 meV, which is four spacings of the lower half of the modes. The modes have Bose–Einstein statistics, and the structure is frozen at every temperature. Anharmonicity, the long free paths of sound waves, any electrons' heat and a film's interfaces are left out.", "known_error": "It usually reads low, and it failed its check on films. For about 55 bulk oxide glasses at room temperature, it gave a median 0.8 of the measured value, and 0.65 to 1.1 for eight in ten. About a quarter of those were measured as diffusivities, which we multiplied by our own heat capacities. For 19 oxide and nitride films the median was 0.8 too, but that range was 0.5 to 1.6, and it predicted the changes between one laboratory's films no better than assuming none. In–Zn and In–Ga–Zn oxides read 0.45 to 0.75, and no oxide of Hf or Zr could be checked. Other temperatures are nearly unchecked, and the cold values can be much lower still, as Si₃N₄'s was at 100 K.", "cautions": ["Some of these results are doubtful; see the notes after them."], "at_300_k_w_per_m_k": 0.626, "along_x_y_and_z_at_300_k_w_per_m_k": [0.584, 0.663, 0.631], "by_temperature_w_per_m_k": {"100 K": 0.353, "150 K": 0.458, "200 K": 0.533, "250 K": 0.587, "300 K": 0.626, "400 K": 0.676, "500 K": 0.705, "600 K": 0.722}, "notes_on_the_results": {"cautions": ["In this cell, some interpolated modes away from Γ are imaginary, and are left out."]}}, "dielectric_response": {"method": "Perturbation theory in r²SCAN+rVV10 by our DFT code, on a shifted 2×2×2 mesh, with the ions' part from the harmonic modes at Γ. One soft mode can dominate that part in a cell.", "known_error": "These weren't themselves checked against measurements. In 356 oxide cells both constants were a median 2% above those of a method in VASP, whose static constant erred by about 25% against measured oxides. That one was 1.6 to 1.8 times too high for five of nine films with much La or Zr, and only 0.4 to 0.6 of the four highest measured constants, those of Nb₂O₅, SrTa₂O₆, LaLuO₃ and a bismuth borate.", "electronic_dielectric_constant": 4.08, "static_dielectric_constant": 20.6, "mean_born_charges_e": {"La": 4.33, "Nb": 5.42, "O": -2.4}}, "run_times": ["r²SCAN+rVV10 relaxation, perturbation theory with a field and Allen–Feldman sums in our DFT code (98 atoms): 603 s on 16 vCPUs (AMD EPYC)."]}